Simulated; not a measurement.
{"formula": "Zr4Co3In16", "space_group": "P4/mmm", "property": "relaxed structure and formation energy", "method": {"name": "r²SCAN", "program": "dft", "known_error": "On alloys and other crystals with few anions or none in our tests, it missed measured formation enthalpies by 0.05 eV per atom and volumes by 1.5% on average. Its competing phases and elements may have used any of our builds. Put on one zero, their energies agreed within 0.13 meV per atom in nine of ten, but about one magnetic run in fifty ended in another state."}, "notes": ["A learned potential took the relaxation's first steps, and DFT finished it. No distortion of lower symmetry was looked for, except any that an order of spins or orbitals brings, so the crystal may be unstable against one.", "The hull is built from a list of measured and predicted phases of these elements, in the same method. Most of those were relaxed by a learned potential and then loosely by DFT, which in a few left the potential's cell as it was.", "In our tests the cohesive energies of 22 transition metals missed by 0.4 eV per atom on average, and a compound carries its elements' errors in proportion.", "The states at the Fermi level are averaged over about 0.1 eV.", "A label such as Co1 counts that element's sites, in the structure's order.", "The formation energy is relative to ω-Zr (lower in r²SCAN than its usual form), ferromagnetic fcc Co (lower in r²SCAN than its usual form) and tetragonal In.", "Our list of phases has no other structure of this formula, so none was compared.", "r²SCAN puts the magnetic metals Cr, Fe and Co too low in energy beside many of their compounds, so one that has been made can seem unstable, most of all where that element is among its competing phases. In our tests, the formation energies of CoSb, Co₂P, Zr₂Co, HfCo₂, FeGe, FeSi and Cr₃Si lay about 0.1 to 0.2 eV per atom above measured ones, but those of Pt's alloys with Cr or Fe (CrPt₃, FePt, FePt₃ and Fe₃Pt) lay about as far below."], "structure": {"cell": {"a": 6.386, "c": 11.832}, "sites": [["Zr", "4i", 0, 0.5, 0.1963], ["Co", "1a", 0, 0, 0], ["Co", "2e", 0, 0.5, 0.5], ["In", "2g", 0, 0, 0.2088], ["In", "2h", 0.5, 0.5, 0.1958], ["In", "4j", 0.2707, 0.2707, 0], ["In", "8r", 0.2516, 0.2516, 0.3791]], "relaxed_in": "r²SCAN", "before_relaxation": {"source": "a guess, made by putting other elements into a known structure and scaling its cell", "space_group": "P4/mmm", "cell": {"a": 6.39, "c": 11.658}, "sites": [["Zr", "4i", 0, 0.5, 0.1938], ["Co", "1a", 0, 0, 0], ["Co", "2e", 0, 0.5, 0.5], ["In", "2g", 0, 0, 0.2183], ["In", "2h", 0.5, 0.5, 0.1982], ["In", "4j", 0.2793, 0.2793, 0], ["In", "8r", 0.2532, 0.2532, 0.3804]]}}, "values": {"formation_energy_eV_per_atom": -0.121, "energy_above_hull_meV_per_atom": 124, "cohesive_energy_eV_per_atom": 3.4, "band_gap_eV": 0.0, "states_at_fermi_level_per_eV_per_atom": 0.44, "unenhanced_sommerfeld_coefficient_mJ_per_K2_per_mol_of_atoms": 1.03, "density_g_per_cm3": 8.19, "volume_Å3_per_atom": 20.98, "magnetic_order": "none", "dimensions_of_bonding": 3, "is_polar": false, "nearest_neighbours_Å": {"Co–In": 2.44, "In–In": 2.86, "Zr–In": 3.13}, "neighbours": {"Zr": "12 In at 3.13 to 3.24 Å", "Co1": "6 In (4 at 2.44 and 2 at 2.47 Å) [octahedron]", "Co2": "8 In at 2.67 Å [cube]", "In1 and In3": "1 Co at 2.44 to 2.47 Å, 4 In at 2.93 to 3.11 Å and 4 Zr at 3.20 to 3.24 Å", "In2": "8 In (4 at 3.11 and 4 at 3.12 Å) and 4 Zr at 3.19 Å [cuboctahedron]", "In4": "2 Co at 2.67 Å, 7 In at 2.86 to 3.21 Å and 2 Zr at 3.13 Å"}, "shortest_distances_of_other_pairs_Å": {"Zr–Co": 3.59}, "lowest_mixture_of_other_formulas": [{"formula": "ZrIn6", "space_group": "P6_3/mmc", "share_of_atoms": 0.71, "formation_energy_eV_per_atom": -0.219, "structure_is_from": "our own calculations"}, {"formula": "Co2ZrIn", "space_group": "Fm-3m", "share_of_atoms": 0.261, "formation_energy_eV_per_atom": -0.304, "structure_is_from": "the Materials Project"}, {"formula": "ZrIn3", "space_group": "I4/mmm", "share_of_atoms": 0.029, "formation_energy_eV_per_atom": -0.335, "structure_is_from": "the Materials Project"}], "energy_above_that_mixture_meV_per_atom": 124}, "notes_on_the_results": {"notes": ["No lower state came from starting with parallel or opposed spins."]}, "run_times": {"relaxation_and_ground_state": ["The learned potential PET-OMat, first guess at the structure, which DFT may not use (23 atoms): 9 s on 4 vCPUs (Intel Xeon).", "r²SCAN single point, 2 runs (23 atoms): 31 s (64 k-points, light settings) and 69 s (18 k-points, spin-polarised) on 4 vCPUs (Intel Xeon).", "r²SCAN single point, 9 runs: from 13 s (23 atoms, 64 k-points, spin-polarised, light settings) to 2.1 min (46 atoms, 32 k-points, spin-polarised, light settings) on 16 vCPUs (Intel Xeon), summing to 8.0 min.", "r²SCAN relaxation (23 atoms, 72 k-points, 5 steps): 16 s on 16 vCPUs (Intel Xeon).", "r²SCAN single point with band energies (23 atoms, 100 k-points, bands at 70 k-points): 53 s on 16 vCPUs (Intel Xeon).", "Together these used 2.6 vCPU-hours."]}}